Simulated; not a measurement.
{"formula": "Nb4Cr2Si5", "space_group": "Ibam", "property": "orbital make-up of the electronic states", "method": {"name": "r²SCAN, with Löwdin's projections of the states", "program": "our DFT code", "known_error": "In our tests on 61 crystals, our DFT code and VASP agreed within 0.05 eV on a centre and 1 point on a share nine times in ten, but another choice of orbitals often changes a share by 10 to 60% of itself, and typically moves a centre by 0.1 eV, or by 0.3 for an early metal's d and 0.7 for a metal's p."}, "notes": ["Our DFT code projects the states on free atoms' orbitals, made orthogonal by Löwdin's method, and our own script averages over energy, so counts and shares are approximate.", "A shell's centre is the mean energy of the middle 80% of its filled states, over all its element's atoms, and its marks are the means around their 10% and 90% points. Its count includes its share of the bonds, so a formally empty shell has one too.", "Energies are from the Fermi level, and states are counted down to −17 eV. A shell may have gaps between its marks, so its centre is a mean and needn't be a level. Weight in a distant band can pull a mark far out, and the centre too.", "Densities of states are of both spins, and are converged to about 5%, except beside narrow peaks and in dips. Those at the Fermi level are averaged over about 0.1 eV, so beside a steep edge they take in its tail.", "The rest of the states lies in shells that aren't named, such as most elements' outer s, or in no orbital, as between the atoms. Most metals' empty p shells aren't projected on, so their neighbours' counts and shares take in part of that weight.", "The remaining notes are on the crystal's structure and ground state.", "r²SCAN puts the magnetic metals Cr, Fe and Co too low in energy beside many of their compounds, so one that has been made can seem unstable, most of all where that element is among its competing phases.", "r²SCAN can give a metal moments that are too large, or that the real one lacks, and can choose the wrong order."], "structure": {"cell": {"a": 7.912, "b": 16.275, "c": 4.952}, "sites": [["Nb", "8j", 0.1152, 0.1423, 0], ["Nb", "8j", 0.2446, 0.4357, 0], ["Cr", "8g", 0, 0.3065, 0.25], ["Si", "4a", 0, 0, 0.25], ["Si", "8j", 0.0808, 0.5678, 0], ["Si", "8j", 0.2075, 0.7817, 0]], "relaxed_in": "r²SCAN", "starting_structure": "a calculated one from the Materials Project"}, "values": {"filled_shells": {"Nb 4d": {"electrons_per_atom": 4.4, "centre_eV": -2.8, "lower_mark_eV": -6.7, "upper_mark_eV": -0.6}, "Cr 3d": {"electrons_per_atom": 5.2, "centre_eV": -2.48, "lower_mark_eV": -5.1, "upper_mark_eV": -0.6}, "Si 3p": {"electrons_per_atom": 2.8, "centre_eV": -4.05, "lower_mark_eV": -7.6, "upper_mark_eV": -1.8}}, "states_at_the_fermi_level_per_eV_per_atom": 0.56, "mean_states_per_eV_per_atom_in_ranges_from_the_fermi_level": {"−1.5 to 0 eV": 0.51, "−0.3 to 0 eV": 0.47, "0 to 0.3 eV": 0.62, "0 to 1.5 eV": 0.68}, "shares_at_the_fermi_level_percent": {"Nb 4d": 54, "Cr 3d": 30, "Si 3p": 9, "the rest": 7}, "states_at_the_fermi_level_per_eV_per_atom_of_its_element": {"Nb 4d": 0.83, "Cr 3d": 0.95, "Si 3p": 0.11}}, "ground_state": {"method": "r²SCAN", "program": "our DFT code", "energy_above_hull_meV_per_atom": 21, "magnetic_order": "antiferromagnetic"}, "notes_on_the_results": {"notes": ["Within 1.5 eV of the Fermi level the density of states, per eV and atom and averaged over about 0.1 eV, is highest (0.81) at +1.00 eV. Within 1.5 eV of the Fermi level it is lowest (0.35) at −0.90 eV."]}, "run_times": {"this_property": ["Our DFT code, r²SCAN single point with density of states (44 atoms, 105 k-points, 468-point k-mesh for the density of states, spin-polarised): 7.8 min on 16 vCPUs (AMD EPYC)."]}}